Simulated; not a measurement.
{"formula": "Sb2Te2Se", "space_group": "R-3m", "property": "point defect", "of": {"defect": "F on Se's site"}, "method": {"name": "DD-RSH-CAM supercell at one k-point, with the atoms held where r²SCAN+rVV10 left them after a search in PBEsol, and corrected for its size", "program": "VASP 6.6.1, with our DFT code for the band gap and the permittivities, and pydefect 0.10.1 for the correction", "known_error": "Seventeen donors' levels were 0.19 eV from measured ones on average, but the six deeper than 0.1 eV were 0.4 off and the worst 1.7."}, "notes": ["Those differ slightly, which adds to the error of any difference between the runs, and can by itself fail a check.", "A DX centre isn't ruled out, since the search has missed that deep state of charge −1 in other such donors. Only the nearest neighbours are listed, so longer bonds may be left out.", "A shallow level's depth isn't the hybrid's own, since the model takes its mass and permittivity from the study in r²SCAN.", "The remaining notes are on the crystal's structure and ground state.", "The ground state's two gaps alone don't show whether spin–orbit coupling has inverted the bands.", "Without spin–orbit coupling, a narrow gap in r²SCAN+rVV10 of a compound of Sb, Te, Hg or Tl can be too wide as well as too narrow.", "With spin–orbit coupling a gap in r²SCAN+rVV10 is usually too narrow, unless the bands are inverted, so it needn't be nearer the real one than the gap without."], "caution": "Some of these results are doubtful; see the notes after them.", "values": {"host_band_gap_eV": 0.21, "stable_charges": [1, 0], "further_charges_may_be_stable": true, "transition_levels": [{"charges": "+1/0", "above_valence_band_eV": 0.21, "below_conduction_band_eV": 0.0, "kind": "shallow donor"}]}, "structure": {"cell": {"a": 4.199, "c": 30.499}, "sites": [["Sb", "6c", 0, 0, 0.3919], ["Te", "6c", 0, 0, 0.218], ["Se", "3a", 0, 0, 0]], "relaxed_in": "r²SCAN+rVV10", "starting_structure": "a measured one from the Crystallography Open Database"}, "ground_state": {"method": "r²SCAN+rVV10", "program": "our DFT code", "energy_above_hull_meV_per_atom": 0, "magnetic_order": "none"}, "notes_on_the_results": {"notes": ["Charges from +1 to −1 were calculated, in a supercell of 50 atoms whose images lie 11.1 Å apart. There, at one mean-value k-point, away from Γ, VASP relaxed ten defect structures with PBEsol, and then, with r²SCAN+rVV10, the best at each charge that the defect held. A relaxation stops, often at its first step in the second functional, once it is predicted to gain under 4 meV more in the first or 8 meV in the second, and that gain is counted. One that runs out of steps may have up to 50 meV left. The size correction (after Kumagai and Oba) uses a static permittivity of 20 to 151 by axis, from our DFT code's perturbation theory with r²SCAN. That functional gives this crystal a direct gap of only 0.21 eV, so the permittivity is a rough one, from a coarse k-mesh that avoids the points of high symmetry.", "VASP then ran DD-RSH-CAM on three of the defect's structures and on the perfect cell, with the atoms held. Those are the states that were stable in r²SCAN or might become so, and the hybrid hasn't tested any other charge. The valence-band top is the perfect cell's highest level, moved by r²SCAN's step from its k-point to the true top, and the gap of 0.2 eV is DD-RSH-CAM's by our DFT code. These values leave out spin–orbit coupling, which narrows the ground state's gap by 0.11 eV. DD-RSH-CAM's share of exact exchange falls from 100% at short range to 4% at long range, which is the inverse of the crystal's electronic permittivity, and is half way between at 0.4 Å.", "As the Fermi level rises through the gap, the defect's charge goes from +1 to 0. (+1/0) is shallow: no deeper state of its electron was found, and a hydrogen-like model with a calculated band mass of 0.14 free-electron masses binds it by under 0.01 eV. No negative state was found to be stable in the gap (though the crossing (+1/−1) lies only 0.12 eV inside the conduction band).", "Counting from the valence-band top, the study from r²SCAN+rVV10's energies, in HSE06's gap of 0.3 eV, has (+1/0) shallow, under 0.01 eV from the conduction-band bottom by a hydrogen-like model.", "At a charge of +1, it has 3 Sb at 2.30 to 2.68 Å, where Se had 6 Sb at 3.01 Å, and lies 0.8 Å off the site.", "In DD-RSH-CAM some of the charge is in a band at a charge of 0, so that state is left out.", "These further numbers aren't settled. A state at a charge of 0 isn't counted, since some of the charge is in a band. If it is counted, then by DD-RSH-CAM's own states, at +1, 0 and −1, (+1/0) lies 0.28 eV inside the conduction band. The energy of so spread an electron depends on the cell. At its one k-point, the perfect crystal's lowest empty level lies 0.37 eV above the conduction-band bottom, and the electron gains up to 0.06 eV by exchange with itself.", "The remaining notes are on the crystal's structure and ground state.", "Learned potentials relaxed some other structures of this formula and put them higher, and DFT didn't calculate them, so one may still be lower."]}, "run_times": {"this_property": ["Our DFT code, r²SCAN DFPT permittivity and Born charges with their ground state (5 atoms, 338 k-points, further k-points of its own for the field's response): 42 s on 16 vCPUs (AMD EPYC).", "Our DFT code, RPA@r²SCAN dielectric matrix at one q-point with its ground state (5 atoms, 4 k-points, 648 empty bands, 150 eV screening cutoff): 6 s on 16 vCPUs (AMD EPYC).", "Our DFT code, DD-RSH-CAM single point (5 atoms, 100 k-points): 19 s on 16 vCPUs (AMD EPYC).", "Our DFT code, DD-RSH-CAM's screened stand-in single point with band energies, 4 runs (5 atoms, 100 k-points): from 35 s to 47 s (both of those: bands at 3 k-points) on 16 vCPUs (AMD EPYC), summing to 2.6 min.", "Our DFT code, r²SCAN single point, 2 runs (5 atoms): 6 s (100 k-points) and 8 s (338 k-points) on 4 vCPUs (AMD EPYC).", "Our DFT code, r²SCAN single point with band energies, 4 runs (5 atoms): from 3 s (121 k-points, bands at 4 k-points) to 10 s (169 k-points, bands at 88 k-points) on 4 vCPUs (AMD EPYC), summing to 22 s.", "Our DFT code, HSE06 single point with band energies, 4 runs (5 atoms, 100 k-points): from 37 s (bands at 3 k-points) to 56 s (bands at 4 k-points) on 16 vCPUs (AMD EPYC), summing to 3.1 min.", "Our DFT code, r²SCAN DFPT permittivity and Born charges with their ground state (5 atoms, 64 k-points): 3.5 min on 4 vCPUs (AMD EPYC).", "Our DFT code, r²SCAN DFPT Γ-point phonons with their ground state (5 atoms, 64 k-points): 4.2 min on 4 vCPUs (AMD EPYC).", "pydefect, finite-size charge corrections, 11 runs: 2 to 3 s each on 4 vCPUs (AMD EPYC), summing to 27 s.", "Its runs, timed or not, include those on the perfect crystal, and the semilocal search for the defect's structures."]}}